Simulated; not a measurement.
{"formula": "YRhZn4", "space_group": "F-43m", "property": "band gap", "method": {"name": "HSE06, without phonons or spin–orbit coupling, but for the values that name the coupling", "program": "dft", "known_error": "In our tests on 13 compounds of Ru, Rh or Os without moments, to which it gave under 2.3 eV, HSE06's gap was always wider than the measured one, by 0.35 eV on average."}, "values": {"band_gap_eV": 0.47, "gap_type": "indirect", "valence_top_at": "W", "conduction_bottom_at": "X", "least_direct_gap_eV": 1.13, "least_direct_gap_at": "W", "band_gap_with_spin_orbit_eV": 0.47}, "structure": {"cell": {"a": 7.18}, "sites": [["Y", "4a", 0, 0, 0], ["Rh", "4c", 0.25, 0.25, 0.25], ["Zn", "16e", 0.6236, 0.6236, 0.6236]], "relaxed_in": "r²SCAN", "starting_structure": "a calculated one from the Alexandria database"}, "ground_state": {"method": "r²SCAN", "program": "dft", "energy_above_hull_meV_per_atom": 0, "band_gap_eV": 0.4, "magnetic_order": "none"}, "notes_on_the_results": {"notes": ["Spin–orbit coupling doesn't change the gap in r²SCAN on this structure, and so is taken not to change HSE06's."]}, "run_times": {"this_property": ["HSE06 single point with band energies (6 atoms, 6×6×6 k-mesh, bands at 2 k-points): 19 s on 16 vCPUs (AMD EPYC).", "r²SCAN+SOC single point with band energies (6 atoms, 6×6×6 k-mesh, with a search for the band edges over many further k-points): 10 s on 16 vCPUs (AMD EPYC).", "Together these used 7.7 vCPU-minutes.", "Of these, the runs added for a study of the band edges with spin–orbit coupling (methods run: r²SCAN+SOC) used 2.7 vCPU-minutes.", "A calculation may also rest on runs that weren't added for it."]}}